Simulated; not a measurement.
{"formula": "Nb6MoRh", "space_group": "Pm-3", "property": "optical response and colour of a metal", "method": {"name": "r²SCAN", "program": "dft", "known_error": "In our tests on 21 metals, its reflectance near 633 nm missed the measured one by 4 percentage points in the median, but by 19 to 28 in copper, TiN and AuAl₂, and in an earlier test by 38 in VN."}, "notes": ["The spectrum is that of independent particles, without local fields or spin–orbit coupling. The free electrons' damping isn't calculated, but taken as 0.1 eV. The transitions between bands are smeared by 0.1 eV, and their lifetimes, which would smooth peaks and dips, are left out.", "A reflectance is a flat surface's at normal incidence, and the colour is that of its mirror reflection in daylight. They and ε are means over polarisations. The film is free-standing and has that mean ε, and the sunlight is AM1.5G. The sphere is far smaller than the wavelength, and a value for a range is a mean over photon energy.", "The lowest plasmon is taken as the first energy at which ε₁ rises through zero with an ε₂ under 2, or under 5 if that zero is sharp. The strongest peak of energy loss can lie far higher. Over 8 eV ε₁ often grazes zero, so the plasmon can be many eV wide, and another zero could have counted. Its energy hasn't been tested against measurement."], "values": {"unscreened_plasma_energy_of_free_electrons_eV": 4.01, "lowest_plasmon_eV": 10.5, "interband_onset_eV": null, "reflectance_percent": {"450 nm": 64, "550 nm": 67, "633 nm": 68, "650 nm": 68}, "permittivity_at_633_nm": {"ε1": -9.9, "ε2": 37}, "interband_ε2": {"0.5 eV": 110, "0.75 eV": 88, "1 eV": 70, "1.25 eV": 59, "1.5 eV": 42, "2 eV": 36, "3 eV": 20, "5 eV": 14}, "plasmonic_quality_−ε1/ε2_at_633_nm": 0.27, "colour_CIELAB": {"L*": 85, "a*": 0, "b*": 3, "C*": 3}, "sunlight_absorbed_by_an_opaque_piece_percent": 31, "daylight_through_a_10_nm_film_percent": 12, "absorption_of_a_small_sphere_in_water_um2_per_um3": {"400 to 700 nm": 9.9, "700 to 1350 nm": 2.8}, "mean_interband_ε2_from_800_to_2500_nm": 72}, "structure": {"cell": {"a": 5.179}, "sites": [["Nb", "6f", 0.2496, 0, 0.5], ["Mo", "1a", 0, 0, 0], ["Rh", "1b", 0.5, 0.5, 0.5]], "relaxed_in": "r²SCAN", "starting_structure": "a calculated one from the Alexandria database"}, "ground_state": {"method": "r²SCAN", "program": "dft", "energy_above_hull_meV_per_atom": 57, "magnetic_order": "none"}, "notes_on_the_results": {"notes": ["With the transitions between bands, the lowest plasmon lies at 10.50 eV, where the mean ε₁ rises through zero and ε₂, with the free electrons' part, is 1.2.", "The mean ε₂ of the transitions between bands is already over 1 at 0.3 eV, the lowest energy that is looked at, so no onset is given. A clear window, in which it stays under 1 just above the plasmon, is looked for only where the plasmon lies under 5 eV.", "The absorption of a small sphere of it in water has no strong, clear peak between 0.5 and 5 eV, but rises to 38 μm² per μm³ by 5 eV. The sphere's plasmon needs ε₁ near −3.5 and a small ε₂."]}, "run_times": {"this_property": ["r²SCAN single point with independent-particle optics (8 atoms, 432 k-points, 139 bands, k·p interpolation between the k-points): 55 s on 4 vCPUs (Intel Xeon)."]}}